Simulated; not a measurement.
{"formula": "BaPtSi", "space_group": "P2_13", "property": "orbital make-up of the electronic states", "method": {"name": "r²SCAN, with Löwdin's projections of the states", "program": "our DFT code", "known_error": "In our tests on 61 crystals, our DFT code and VASP agreed within 0.05 eV on a centre and 1 point on a share nine times in ten, but another choice of orbitals often changes a share by 10 to 60% of itself, and typically moves a centre by 0.1 eV, or by 0.3 for an early metal's d and 0.7 for a metal's p."}, "notes": ["Our DFT code projects the states on free atoms' orbitals, made orthogonal by Löwdin's method, and our own script averages over energy, so counts and shares are approximate.", "A shell's centre is the mean energy of the middle 80% of its filled states, over all its element's atoms, and its marks are the means around their 10% and 90% points. Its count includes its share of the bonds, so a formally empty shell has one too.", "Energies are from the Fermi level, and states are counted down to −12 eV, or −17 for Ba 5p and Si 3p. A shell may have gaps between its marks, so its centre is a mean and needn't be a level. Weight in a distant band can pull a mark far out, and the centre too.", "Densities of states are of both spins, and are converged to about 5%, except beside narrow peaks and in dips. Those at the Fermi level are averaged over about 0.1 eV, so beside a steep edge they take in its tail.", "The rest of the states lies in shells that aren't named, such as most elements' outer s, or in no orbital, as between the atoms. Most metals' empty p shells aren't projected on, so their neighbours' counts and shares take in part of that weight.", "The empty d shell of Ba is projected on for the shares, and not for the counts.", "The d shell of Ba is wide enough to take in part of the neighbours' states, so its weight at the Fermi level can be too high.", "These states are calculated without spin–orbit coupling, which would split Ba 5p and Pt 5d."], "structure": {"cell": {"a": 6.677}, "sites": [["Ba", "4a", 0.3635, 0.3635, 0.3635], ["Pt", "4a", 0.0945, 0.0945, 0.0945], ["Si", "4a", 0.6531, 0.6531, 0.6531]], "relaxed_in": "r²SCAN", "starting_structure": "a calculated one from the Materials Project"}, "values": {"filled_shells": {"Ba 5p": {"electrons_per_atom": 6.0, "centre_eV": -13.57, "lower_mark_eV": -13.9, "upper_mark_eV": -12.9}, "Pt 5d": {"electrons_per_atom": 9.1, "centre_eV": -3.6, "lower_mark_eV": -5.1, "upper_mark_eV": -2.4}, "Si 3p": {"electrons_per_atom": 3.3, "centre_eV": -2.78, "lower_mark_eV": -5.5, "upper_mark_eV": -0.5}}, "states_at_the_fermi_level_per_eV_per_atom": 0.21, "mean_states_per_eV_per_atom_in_ranges_from_the_fermi_level": {"−1.5 to 0 eV": 0.5, "−0.3 to 0 eV": 0.3, "0 to 0.3 eV": 0.16, "0 to 1.5 eV": 0.42}, "shares_at_the_fermi_level_percent": {"Si 3p": 40, "Ba 5d": 32, "Pt 5d": 16, "the rest": 12}, "states_at_the_fermi_level_per_eV_per_atom_of_its_element": {"Ba 5d": 0.2, "Pt 5d": 0.1, "Si 3p": 0.24}}, "ground_state": {"method": "r²SCAN", "program": "our DFT code", "energy_above_hull_meV_per_atom": 0, "magnetic_order": "none"}, "notes_on_the_results": {"notes": ["Within 1.5 eV of the Fermi level the density of states, per eV and atom and averaged over about 0.1 eV, is highest (0.95) at +1.35 eV. Within 1.5 eV of the Fermi level it is lowest (0.14) at +0.35 eV."]}, "run_times": {"this_property": ["Our DFT code, r²SCAN single point with density of states, 2 runs (12 atoms, 6×6×6 k-mesh, 10×10×10 k-mesh for the density of states): 22 s each on 16 vCPUs (AMD EPYC).", "Of these, the runs added for the analysis of the shells used 5.9 vCPU-minutes.", "Of these, the runs added for the analysis of the Fermi level used 5.9 vCPU-minutes."]}}